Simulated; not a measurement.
{"material": "Fd-3m LaMg₂(111) on Fm-3m PrH₂(111)", "family": "joints between two conductors", "design": {"substrate": "PrH2", "film": "LaMg2", "fit": 1}, "method": "One abrupt interface between two stoichiometric slabs in vacuum, at 0 K, with the film strained to the substrate. Indices are on the axes of each space group's standard setting. Each crystal was relaxed beforehand in r²SCAN+rVV10 in VASP. The learned potential PET-MAD ranked its faces and endings, and with D3 chose the arrangement, and but for magnetic metals and some other magnets set the film's thinning and inner displacements and each slab's far face, which DFT holds as they are. r²SCAN+rVV10 in our DFT code (PAW, 480 eV, dipole correction) relaxed up to 6 Å on each side of the interface, and the same atoms of each slab alone, for up to three pairs of endings. The values are those of the pair with the highest work of separation less the cost of its two cuts, which is the potential's less what the bare slabs gain in DFT.", "check_against_measurements": {"summary": "The works were compared with published values for 30 pairs. The 6 pairs of solid elements, whose values rest on estimated surface energies, were 0.27 J/m² off (root mean square), but the 24 of a metal on a carbide, nitride or boride, mostly measured as liquid drops and then raised by 28% (the median by which the solid metals' calculated surface energies exceed their liquids' measured surface tensions), were 1.3 J/m² too high on average, and their differences hardly beat predicting none (1.15 against 1.26 J/m²). The work functions of 41 faces, nearly all of elements, were 0.31 eV off, and 0.11 eV too low on average. Works between other compounds, and the distance, are unchecked. About a fifth of the library was added after this comparison: most of its magnets, ordered alloys and semimetals, every crystal of over 24 atoms, and those with Pr, Nd or a noble gas.", "properties": {"work of separation": {"bar": "missed, with an error in a change of 1.18 J/m², against a bar of 0.45 and 1.44 for predicting no change", "least_change_taken_as_resolved": "1.45 J/m²"}, "contact potential": {"bar": "missed, with an error in a change of 0.41 eV, against a bar of 0.30 and 0.82 for predicting no change", "least_change_taken_as_resolved": "0.45 eV"}}}, "warnings": ["The 4f electrons of Pr are held in the core, as for a trivalent atom, by pslibrary's PAW files with an added f projector that was set by agreement with VASP.", "Nothing tests how far the two crystals would react in time, or whether this interface could be grown. Other faces, endings or oxygen contents can give very different values."], "substrate": {"formula": "PrH2", "space_group": "Fm-3m", "lattice_lengths_A": [5.542, 5.542, 5.542], "face": "(111)", "cells_in_the_ending": 1, "outer_planes_before_relaxing": "H, Pr at 0.8 Å, H at 1.6 Å", "on_the_relaxed_bare_face": "each element's outermost atom lies at a depth of 0.0 Å for H and 0.9 Å for Pr", "bare_work_function_eV": 2.88}, "film": {"formula": "LaMg2", "space_group": "Fd-3m", "lattice_lengths_A": [8.759, 8.759, 8.759], "face": "(111)", "cells_in_the_ending": 1, "outer_planes_before_relaxing": "La, Mg at 0.6 Å, La at 1.3 Å", "on_the_relaxed_bare_face": "each element's outermost atom lies at a depth of 0.0 Å for La and 0.4 Å for Mg", "note": "The lattice lengths are the unstrained crystal's, and the bare levels the strained film's.", "bare_work_function_eV": 3.13}, "fit": "3 cells of LaMg₂(111) on 7 of PrH₂(111), with [11-2] along [2-31], in 93.1 Å² and 138 atoms; the film is strained by −3.4% and −3.4% in the plane and +2.5% along its normal", "values": {"work_of_separation_J_per_m2": 1.18, "shortest_distance_across_A": 2.19, "contact_potential_eV": 0.25}, "standard_errors": {}, "definitions": {"work_of_separation_J_per_m2": "The energy to part the interface into two relaxed slabs, with the film still strained.", "shortest_distance_across_A": "The shortest distance between an atom of the substrate and one of the film.", "contact_potential_eV": "The film's work function less the substrate's, on the bare faces that join."}, "search": ["the learned potential PET-MAD, with D3's dispersion, relaxed 32 placings of 2 pairs of endings, and has a work of separation of 1.14 J/m² for this one", "PrH₂ ends, before relaxing and in one cell of its face, in H, Pr at 0.8 Å, H at 1.6 Å", "LaMg₂ ends, before relaxing and in one cell of its face, in La, Mg at 0.6 Å, La at 1.3 Å", "the potential has no spin, and was given La in place of Pr"], "other_endings": ["in the same DFT with LaMg₂ ending in Mg₃, La at 1.9 Å, Mg at 2.5 Å, which ranks 0.05 J/m² behind: contact potential +1.01 eV and work of separation 1.12 J/m², with a bare work function of 3.89 eV for LaMg₂ and Mg–H nearest across (its joined cell's furthest atom, of H, moved 0.54 Å)"], "bonding": "shortest distance across 2.19 Å (Mg–H, the film's atom first); contacts within 1.17 times their covalent radii and 0.7 Å of both atoms' shortest: La–H 6.4 per nm² at 2.42–2.62 Å, Mg–Pr 4.3 per nm² at 3.28–3.88 Å", "structure": {"cell_A": [[-1.959, 10.18, 0.0], [-7.837, -6.787, 0.0], [0.0, 0.0, 40.32]], "symbols": "H Pr H H Pr H H Pr H H Pr H H Pr H H Pr H H Pr H H Pr H H Pr H H Pr H H Pr H H Pr H H Pr H H Pr H H Pr H H Pr H H Pr H H Pr H H Pr H H Pr H H Pr H H Pr H H Pr H H Pr H H Pr H H Pr H H Pr H H Pr H Mg Mg Mg La Mg La Mg Mg Mg La Mg La Mg Mg Mg La Mg La Mg Mg Mg La Mg La Mg Mg Mg La Mg La Mg Mg Mg La Mg La Mg Mg Mg La Mg La Mg Mg Mg La Mg La Mg Mg Mg La Mg La", "substrate_atoms": 84, "positions_from_the_learned_potential_A": [[-5.88, -1.13, 6.81], [-3.92, 6.78, 7.75], [-3.93, -2.27, 8.53], [-3.92, 6.79, 10.09], [-3.92, -2.26, 10.98], [-5.88, -1.13, 11.83], [-3.91, -2.25, 13.42], [-5.87, -1.13, 14.27], [-3.9, 6.79, 15.07], [-5.88, -1.13, 16.7], [-5.81, -3.38, 17.56], [-3.8, -2.25, 18.27], [-7.84, 2.26, 6.81], [-3.92, -0.0, 7.75], [-5.89, 1.13, 8.53], [-3.92, 0.0, 10.09], [-5.88, 1.13, 10.98], [-7.84, 2.26, 11.83], [-5.89, 1.13, 13.42], [-7.85, 2.26, 14.29], [-3.92, -0.0, 15.12], [-7.9, 2.27, 16.75], [-7.84, -0.05, 17.57], [-5.93, 1.2, 18.23], [-3.92, 2.26, 6.81], [-1.96, 10.18, 7.75], [-1.97, 1.13, 8.53], [-0.0, 0.0, 10.09], [-1.96, 1.13, 10.98], [-3.92, 2.26, 11.83], [-1.95, 1.13, 13.42], [-3.92, 2.26, 14.25], [-9.79, 3.39, 15.23], [-3.94, 2.25, 16.64], [-3.95, 0.03, 17.57], [-2.02, 1.21, 18.68], [-5.88, 5.66, 6.81], [-1.96, 3.39, 7.75], [-3.93, 4.52, 8.53], [-1.96, 3.39, 10.09], [-3.92, 4.52, 10.98], [-5.88, 5.66, 11.83], [-3.92, 4.52, 13.41], [-5.87, 5.66, 14.25], [-1.95, 3.38, 15.08], [-5.86, 5.69, 16.64], [-5.86, 3.45, 17.48], [-3.9, 4.52, 18.09], [-7.84, -4.53, 6.81], [-5.88, 3.39, 7.75], [-7.85, 4.52, 8.53], [-5.88, 3.39, 10.09], [-7.84, 4.52, 10.98], [-7.84, -4.52, 11.83], [-7.84, 4.52, 13.42], [-7.82, -4.54, 14.29], [-5.89, 3.4, 15.07], [-7.79, -4.59, 16.75], [-9.78, 3.4, 17.8], [-7.7, 4.53, 18.72], [-1.96, 5.66, 6.81], [-5.88, -3.4, 7.75], [-7.85, -2.27, 8.53], [-5.88, -3.39, 10.09], [-7.84, -2.26, 10.98], [-1.96, 5.66, 11.83], [-7.82, -2.28, 13.42], [-1.94, 5.65, 14.25], [-5.87, -3.39, 15.13], [-1.93, 5.62, 16.64], [-2.0, 3.37, 17.48], [-7.86, -2.35, 18.23], [-1.96, -1.13, 6.81], [-7.84, -0.0, 7.75], [-1.97, 7.91, 8.53], [-7.84, 0.0, 10.09], [-1.96, 7.92, 10.98], [-1.96, -1.13, 11.83], [-1.96, 7.92, 13.42], [-1.94, -1.12, 14.29], [-7.83, -0.0, 15.13], [-1.91, -1.08, 16.75], [-3.86, 6.74, 17.47], [-2.05, 7.81, 18.74], [-8.42, 4.53, 33.51], [-5.49, -2.84, 33.5], [-1.58, 0.57, 33.51], [-8.43, -3.39, 31.61], [-7.12, 5.66, 30.99], [-9.73, 3.4, 30.44], [-5.8, 6.79, 28.45], [-6.79, 3.97, 28.46], [-6.79, -3.95, 28.45], [-9.73, 3.4, 26.45], [-8.42, -3.39, 25.86], [-7.1, 5.68, 25.27], [-3.22, 9.05, 23.41], [-8.09, -5.06, 23.41], [-8.09, 2.83, 23.41], [-7.21, 5.54, 21.08], [-9.73, 3.41, 21.05], [-8.26, -3.32, 20.41], [-2.54, 5.66, 33.51], [-9.41, 1.69, 33.5], [-5.5, 5.1, 33.51], [-4.51, 7.92, 31.61], [-9.08, 0.0, 30.99], [-3.85, 4.53, 30.44], [-7.76, 1.14, 28.45], [-8.75, -1.69, 28.46], [-2.87, 7.36, 28.45], [-3.85, 4.53, 26.45], [-4.5, 7.93, 25.86], [-9.09, -0.01, 25.26], [-5.13, 3.39, 23.23], [-4.21, 6.21, 23.24], [-2.23, 4.0, 23.24], [-9.16, 0.12, 21.1], [-3.88, 4.53, 20.31], [-2.64, -2.08, 20.41], [-4.5, 0.0, 33.51], [-3.53, 2.82, 33.5], [-7.46, -0.56, 33.51], [-6.47, 2.26, 31.61], [-3.2, 1.13, 30.99], [-5.81, -1.12, 30.44], [-1.89, 2.27, 28.45], [-2.87, -0.56, 28.46], [-4.83, 1.71, 28.45], [-5.81, -1.12, 26.45], [-6.46, 2.27, 25.86], [-3.22, 1.16, 25.27], [-7.09, -2.24, 23.32], [-6.14, 0.55, 23.32], [-4.2, -1.67, 23.31], [-3.05, 1.12, 21.08], [-5.81, -1.12, 20.62], [-6.54, 2.09, 20.4]], "relaxed_positions_A": [[-5.88, -1.13, 6.81], [-3.92, 6.78, 7.75], [-3.93, -2.27, 8.53], [-3.92, 6.79, 10.09], [-3.92, -2.26, 10.98], [-5.88, -1.13, 11.83], [-3.9, -2.24, 13.38], [-5.86, -1.14, 14.19], [-3.89, 6.77, 14.96], [-5.87, -1.15, 16.62], [-5.82, -3.4, 17.4], [-3.79, -2.26, 18.11], [-7.84, 2.26, 6.81], [-3.92, -0.0, 7.75], [-5.89, 1.13, 8.53], [-3.92, 0.0, 10.09], [-5.88, 1.13, 10.98], [-7.84, 2.26, 11.83], [-5.89, 1.12, 13.38], [-7.85, 2.25, 14.22], [-3.91, -0.01, 15.02], [-7.89, 2.26, 16.66], [-7.84, -0.05, 17.39], [-5.94, 1.22, 18.11], [-3.92, 2.26, 6.81], [-1.96, 10.18, 7.75], [-1.97, 1.13, 8.53], [-0.0, 0.0, 10.09], [-1.96, 1.13, 10.98], [-3.92, 2.26, 11.83], [-1.94, 1.13, 13.38], [-3.92, 2.25, 14.16], [-9.78, 3.39, 15.13], [-3.94, 2.24, 16.54], [-3.94, 0.02, 17.39], [-2.08, 1.21, 18.46], [-5.88, 5.66, 6.81], [-1.96, 3.39, 7.75], [-3.93, 4.52, 8.53], [-1.96, 3.39, 10.09], [-3.92, 4.52, 10.98], [-5.88, 5.66, 11.83], [-3.9, 4.52, 13.36], [-5.86, 5.67, 14.16], [-1.96, 3.37, 14.96], [-5.86, 5.69, 16.54], [-5.84, 3.44, 17.29], [-3.9, 4.52, 17.91], [-7.84, -4.53, 6.81], [-5.88, 3.39, 7.75], [-7.85, 4.52, 8.53], [-5.88, 3.39, 10.09], [-7.84, 4.52, 10.98], [-7.84, -4.52, 11.83], [-7.83, 4.52, 13.38], [-7.81, -4.56, 14.22], [-5.87, 3.41, 14.96], [-7.79, -4.58, 16.66], [-9.8, 3.4, 17.59], [-7.65, 4.55, 18.52], [-1.96, 5.66, 6.81], [-5.88, -3.4, 7.75], [-7.85, -2.27, 8.53], [-5.88, -3.39, 10.09], [-7.84, -2.26, 10.98], [-1.96, 5.66, 11.83], [-7.81, -2.29, 13.38], [-1.93, 5.64, 14.16], [-5.87, -3.4, 15.03], [-1.91, 5.62, 16.54], [-2.0, 3.37, 17.3], [-7.87, -2.37, 18.09], [-1.96, -1.13, 6.81], [-7.84, -0.0, 7.75], [-1.97, 7.91, 8.53], [-7.84, 0.0, 10.09], [-1.96, 7.92, 10.98], [-1.96, -1.13, 11.83], [-1.95, 7.92, 13.38], [-1.93, -1.12, 14.22], [-7.83, -0.01, 15.03], [-1.92, -1.09, 16.65], [-3.87, 6.74, 17.29], [-1.99, 7.77, 18.52], [-8.4, 4.53, 33.48], [-5.47, -2.83, 33.47], [-1.56, 0.58, 33.48], [-8.41, -3.39, 31.57], [-7.1, 5.66, 30.96], [-9.71, 3.4, 30.4], [-5.78, 6.8, 28.42], [-6.77, 3.97, 28.43], [-6.77, -3.95, 28.42], [-9.71, 3.41, 26.42], [-8.4, -3.38, 25.83], [-7.13, 5.67, 25.19], [-3.23, 9.06, 23.29], [-8.12, -5.05, 23.28], [-8.1, 2.84, 23.29], [-7.13, 5.51, 20.9], [-9.75, 3.43, 20.87], [-8.32, -3.21, 20.31], [-2.52, 5.66, 33.48], [-9.39, 1.69, 33.47], [-5.48, 5.1, 33.48], [-4.49, 7.92, 31.57], [-9.06, 0.01, 30.96], [-3.84, 4.54, 30.4], [-7.74, 1.14, 28.42], [-8.73, -1.68, 28.43], [-2.85, 7.36, 28.42], [-3.83, 4.54, 26.42], [-4.48, 7.93, 25.83], [-9.12, 0.02, 25.21], [-5.14, 3.41, 23.14], [-4.2, 6.22, 23.16], [-2.25, 4.0, 23.17], [-9.21, 0.11, 20.91], [-3.88, 4.54, 20.1], [-2.72, -2.17, 20.3], [-4.48, 0.01, 33.48], [-3.51, 2.82, 33.47], [-7.44, -0.55, 33.48], [-6.45, 2.27, 31.57], [-3.18, 1.14, 30.96], [-5.79, -1.12, 30.4], [-1.87, 2.27, 28.42], [-2.85, -0.55, 28.43], [-4.81, 1.71, 28.42], [-5.79, -1.12, 26.42], [-6.44, 2.27, 25.83], [-3.22, 1.17, 25.2], [-7.11, -2.22, 23.24], [-6.14, 0.57, 23.22], [-4.21, -1.67, 23.23], [-3.06, 1.22, 20.84], [-5.82, -1.11, 20.53], [-6.53, 2.11, 20.31]], "largest_force_eV_per_A": 0.046}, "run_times": ["structure search with the learned potential PET-MAD and D3 (138 atoms): 192 s on 16 vCPUs (AMD EPYC).", "r²SCAN+rVV10 relaxation of a slab in our DFT code, 5 runs (54 to 138 atoms): 84 to 504 s each on 16 vCPUs (Intel Xeon).", "r²SCAN+rVV10 single point of a slab in our DFT code, 5 runs (54 to 138 atoms): 26 to 393 s each on 16 vCPUs (Intel Xeon)."]}